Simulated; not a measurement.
{"formula": "Ca3InGa3", "space_group": "C2/m", "property": "optical response and colour of a metal", "method": {"name": "r²SCAN", "program": "dft", "known_error": "In our tests on 21 metals, its reflectance near 633 nm missed the measured one by 4 percentage points in the median, but by 19 to 28 in copper, TiN and AuAl₂, and in an earlier test by 38 in VN."}, "notes": ["The spectrum is that of independent particles, without local fields or spin–orbit coupling. The free electrons' damping isn't calculated, but taken as 0.1 eV. The transitions between bands are smeared by 0.1 eV, and their lifetimes, which would smooth peaks and dips, are left out.", "A reflectance is a flat surface's at normal incidence, and the colour is that of its mirror reflection in daylight. They and ε are means over polarisations. The film is free-standing and has that mean ε, and the sunlight is AM1.5G. The sphere is far smaller than the wavelength, and a value for a range is a mean over photon energy.", "The lowest plasmon is taken as the first energy at which ε₁ rises through zero with an ε₂ under 2, or under 5 if that zero is sharp. The strongest peak of energy loss can lie far higher. Over 8 eV ε₁ often grazes zero, so the plasmon can be many eV wide, and another zero could have counted. Its energy hasn't been tested against measurement."], "structure": {"cell": {"a": 11.24, "b": 4.547, "c": 14.817, "beta": 110.28}, "sites": [["Ca", "4i", 0.0255, 0, 0.3755], ["Ca", "4i", 0.1076, 0, 0.925], ["Ca", "4i", 0.2385, 0, 0.2204], ["In", "4i", 0.2602, 0, 0.6058], ["Ga", "4i", 0.3793, 0, 0.4596], ["Ga", "4i", 0.3993, 0, 0.9255], ["Ga", "4i", 0.4689, 0, 0.7767]], "relaxed_in": "r²SCAN", "starting_structure": "a calculated one from the Alexandria database"}, "values": {"unscreened_plasma_energy_of_free_electrons_eV": 2.94, "least_unscreened_plasma_energy_over_polarisations_eV": 2.53, "polarisation_of_plasmon_and_onset": "in the direction in which the crystal conducts best", "lowest_plasmon_eV": 12.15, "interband_onset_eV": null, "reflectance_percent": {"450 nm": 54, "550 nm": 54, "633 nm": 54, "650 nm": 54}, "permittivity_at_633_nm": {"ε1": -0.6, "ε2": 20}, "interband_ε2": {"0.5 eV": 37, "0.75 eV": 29, "1 eV": 20, "1.25 eV": 24, "1.5 eV": 27, "2 eV": 19, "3 eV": 12, "5 eV": 5.4}, "plasmonic_quality_−ε1/ε2_at_633_nm": 0.03, "colour_CIELAB": {"L*": 78, "a*": 0, "b*": 1, "C*": 1}, "sunlight_absorbed_by_an_opaque_piece_percent": 45, "daylight_through_a_10_nm_film_percent": 25, "width_of_hyperbolic_range_eV": 0.0, "absorption_of_a_small_sphere_in_water_um2_per_um3": {"400 to 700 nm": 17, "700 to 1350 nm": 5.5}, "mean_interband_ε2_from_800_to_2500_nm": 26}, "ground_state": {"method": "r²SCAN", "program": "dft", "energy_above_hull_meV_per_atom": 36, "magnetic_order": "none"}, "notes_on_the_results": {"notes": ["The free electrons' plasma energy is 2.94 eV (3.6 along b, 2.6 nearly perpendicular to the bc plane and 2.5 at 9° from c). The plasmon is given for light polarised in the direction in which the crystal conducts best. That polarisation's ε₁ first rises through zero at 1.06 eV, but with an ε₂ of 15 that is too damped to count as a plasmon. The lowest zero that is sharp, or has little loss, is the plasmon at 12.15 eV.", "Up to 8 eV, the mean ε₂ of the transitions between bands has a local peak of 28 at 1.4 eV. For light polarised in the direction in which the crystal conducts best, the ε₂ of the transitions between bands is already over 1 at 0.3 eV, the lowest energy that is looked at, so no onset is given. A clear window, in which it stays under 1 just above the plasmon, is looked for only where the plasmon lies under 5 eV.", "At 633 nm, by axis, ε is −6.7 + 19i at 3° from c, 1.5 + 24i nearly perpendicular to the bc plane and 3.3 + 16i along b. Depending on the polarisation, the reflectance runs from 46 to 60%, a contrast of 13 points by the unrounded values.", "The absorption of a small sphere of it in water has no strong, clear peak between 0.5 and 5 eV, but rises to 93 μm² per μm³ by 5 eV. The sphere's plasmon needs ε₁ near −3.5 and a small ε₂.", "From 1.44 eV to 2.45 eV, ε₁ is negative for one polarisation and positive for another, and that is the widest of several such stretches. But to count as hyperbolic it has to be larger in size than ε₂ in both, and no such range is 0.05 eV wide. Within that stretch it comes nearest at 1.68 eV, where ε is −9.2 + 25i nearly perpendicular to the ab plane and 5.6 + 15i along b."]}, "run_times": {"this_property": ["r²SCAN single point with independent-particle optics (14 atoms, 200 k-points, 100-point k-mesh for the optics, 212 bands, k·p interpolation between the k-points): 59 s on 16 vCPUs (AMD EPYC)."]}}